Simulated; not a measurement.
{"formula": "CsNiAsF6", "space_group": "C2", "property": "orbital make-up of the electronic states", "method": {"name": "r²SCAN+U (U = 2.4 eV on Ni), with Löwdin's projections of the states", "program": "our DFT code", "known_error": "In our tests on eleven compounds of Cr to Ni, VASP's U, which acts on other orbitals than our DFT code's, gave the d states 1 to 9 points more of the valence edge, in one made the lowest empty state another band's, and moved the d states' centre up by up to 0.4 eV and the anion's p down by up to 0.6 in the five where those were compared, while another choice of orbitals often changes a share by 10 to 60% of itself."}, "notes": ["Our DFT code projects the states on free atoms' orbitals, made orthogonal by Löwdin's method, and our own script averages over energy, so counts and shares are approximate.", "A shell's centre is the mean energy of the middle 80% of its filled states, over all its element's atoms, and its marks are the means around their 10% and 90% points. Its count includes its share of the bonds, so a formally empty shell has one too.", "What a shell has below the lowest energy that is counted, as in the 2s bands of N, O and F, is left out, so its count can be short.", "Energies are from the valence-band top, and states are counted down to −12 eV, or −17 for Cs 5p and As 4s. A shell may have gaps between its marks, so its centre is a mean and needn't be a level. Weight in a distant band can pull a mark far out, and the centre too.", "The U lowers the filled states of the shell that it acts on and raises the empty ones, so these figures depend on its size.", "The shares of the highest filled and the lowest empty state are means over any states that are degenerate with them. Those within 0.3 eV can differ, since a flatter band nearby can outweigh that state.", "The rest of the states lies in shells that aren't named, such as most elements' outer s, or in no orbital, as between the atoms. Most metals' empty p shells aren't projected on, so their neighbours' counts and shares take in part of that weight.", "The empty d shell of Cs isn't projected on, so the other atoms' shares take in part of that weight.", "These states are calculated without spin–orbit coupling, which would split Cs 5p.", "The remaining notes are on the crystal's structure and ground state.", "In our tests on five chlorides and bromides, the gap in r²SCAN with a U was up to 1.5 eV too narrow. We have tested no fluoride, whose gap may be several eV too narrow.", "r²SCAN+U can choose the wrong magnetic order, or give one to a crystal that really has none."], "caution": "The crystal's structure or ground state is in some doubt; see the notes after the results.", "values": {"filled_shells": {"Cs 5p": {"electrons_per_atom": 6.0, "centre_eV": -5.81, "lower_mark_eV": -6.3, "upper_mark_eV": -4.6}, "Ni 3d": {"electrons_per_atom": 8.1, "centre_eV": -2.41, "lower_mark_eV": -5.1, "upper_mark_eV": -0.8}, "As 4s": {"electrons_per_atom": 1.7, "centre_eV": -7.18, "lower_mark_eV": -10.3, "upper_mark_eV": -0.2}, "As 4p": {"electrons_per_atom": 1.3, "centre_eV": -5.1, "lower_mark_eV": -6.3, "upper_mark_eV": -1.4}, "F 2p": {"electrons_per_atom": 5.6, "centre_eV": -3.56, "lower_mark_eV": -6.0, "upper_mark_eV": -1.4}}, "shares_within_0.3_eV_of_the_valence_band_top_percent": {"F 2p": 62, "As 4s": 20, "Ni 3d": 11, "As 4p": 4, "the rest": 3}, "shares_within_0.3_eV_of_the_conduction_band_bottom_percent": {"Ni 3d": 85, "As 4p": 7, "F 2p": 6, "the rest": 3}, "shares_of_the_highest_filled_state_percent": {"F 2p": 59, "Ni 3d": 19, "As 4s": 17, "As 4p": 4, "the rest": 1}, "shares_of_the_lowest_empty_state_percent": {"Ni 3d": 84, "As 4p": 9, "F 2p": 4, "the rest": 3}, "other_spins_edge_below_the_valence_band_top_eV": 0.14, "other_spins_edge_above_the_conduction_band_bottom_eV": 0.84, "top_and_bottom_have_opposite_spins": false}, "structure": {"cell": {"a": 5.928, "b": 8.567, "c": 6.44, "beta": 92.85}, "sites": [["Cs", "2a", 0, 0, 0], ["Ni", "2b", 0, 0.6888, 0.5], ["As", "2b", 0, 0.3208, 0.5], ["F", "4c", 0.1195, 0.4853, 0.6556], ["F", "4c", 0.2188, 0.8333, 0.6622], ["F", "4c", 0.2809, 0.2009, 0.7138]], "relaxed_in": "r²SCAN+U (U = 2.4 eV on Ni)", "starting_structure": "a calculated one from the Alexandria database"}, "ground_state": {"method": "r²SCAN+U", "program": "our DFT code", "energy_above_hull_meV_per_atom": 124, "magnetic_order": "ferromagnetic", "kind_of_order_is_decided_in_this_method": false}, "notes_on_the_results": {"notes": ["The highest energy at which Cs 5p holds most of the states is −5.82 eV, with no empty range between that and the next filled states.", "The remaining notes are on the crystal's structure and ground state.", "The magnetic order is undecided, since the lowest states are too close to rank with confidence.", "The gap depends on the order: in r²SCAN+U and on the same k-points, another state, with opposed spins and no net moment, has a gap that is 0.06 eV wider."]}, "run_times": {"this_property": ["Our DFT code, r²SCAN+U single point with density of states (9 atoms, 100 k-points, 1,296-point k-mesh for the density of states, spin-polarised): 2.3 min on 16 vCPUs (Intel Xeon)."]}}